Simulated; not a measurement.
{"series": "Capture at the (+1/0) level of v_Ga in β-Ga₂O₃, alone and with a neighbouring defect", "what_changes": "the neighbour", "about": "These values are gathered from the members' own records, and the series may have further members that aren't given here. A pair of members is compared in the methods that have both. The methods disagree on it if two put it in opposite orders, each by more than any stated margin, and it's otherwise too close to tell if one is within that margin. Signs are counted likewise. A percentage is null where the mean size is within the margin. Agreement between methods doesn't show that they're right.", "quantities": [{"quantity": "the level above the valence band, in eV", "methods_and_checks": ["DFT, in supercells of 120 to 224 sites, with the screened hybrid HSE06, r²SCAN with 1/ε∞ of exact exchange (DD-r²SCAN), the middle-range hybrid HISS and plain r²SCAN. Each has its own band edges and its own curves, along the line between the two charges' minima. A small v is a vacancy. HSE06's levels passed their lab check, missing 55 measured ones, mostly in Si, Ge and GaN, by 0.13 eV on average (10% of the gap), while HISS's and r²SCAN's failed it. HSE06's differences within a host missed by 0.14 eV, nearly their own mean size, its only three in oxides were about 0.4 eV too shallow, and no gate oxide or silicon nitride was checked."], "members": [{"member": "v_Ga", "note": "It lies on site 1 of Ga's 2 kinds (4 O at a mean 1.84 Å in the crystal). 0 is never the stable charge. Its own record has further notes."}, {"member": "v_Ga–v_O", "note": "It lies on site 1 of Ga's 2 kinds (4 O at a mean 1.84 Å in the crystal) and site 1 of O's 3 kinds (3 Ga at a mean 1.91 Å in the crystal). +1 is never the stable charge. Its own record has further notes.", "HSE06": 0.94, "DD-r²SCAN": 1.65, "HISS": 1.45, "r²SCAN": 0.22}, {"member": "Al_Ga–v_Ga", "note": "It lies on site 1 of Ga's 2 kinds (4 O at a mean 1.84 Å in the crystal) and site 2 of Ga's 2 kinds (6 O at a mean 2.00 Å in the crystal). 0 is never the stable charge. Its own record has further notes.", "HSE06": 1.67, "DD-r²SCAN": 2.5, "HISS": 2.33, "r²SCAN": 0.84}, {"member": "Ca_Ga–v_Ga", "note": "It lies on site 1 of Ga's 2 kinds (4 O at a mean 1.84 Å in the crystal) and site 2 of Ga's 2 kinds (6 O at a mean 2.00 Å in the crystal). Its own record has further notes. Its +1 is a form that was reached from a neighbouring charge, 0.71 eV (17% of the gap) under the search's, and other members may have such a form uncounted. The search for starts, in HSE06 or r²SCAN, met a state well under its own lowest Ca_Ga–v_Ga(+1), at this charge or another, in which the host had rearranged further or another defect had formed. That state wasn't taken as a start. The search for starts, in HSE06 or r²SCAN, met a state well under its own lowest Ca_Ga–v_Ga(0), at this charge or another, in which the host had rearranged further or another defect had formed. That state wasn't taken as a start.", "HSE06": 1.09, "DD-r²SCAN": 1.89, "HISS": 1.72, "r²SCAN": 0.32}, {"member": "Ti_Ga–v_Ga", "note": "It lies on site 1 of Ga's 2 kinds (4 O at a mean 1.84 Å in the crystal) and site 1 of Ga's 2 kinds (4 O at a mean 1.84 Å in the crystal). Its own record has further notes. In Ti_Ga–v_Ga(+1), Ti has left its site. In Ti_Ga–v_Ga(0), Ti has left its site. It's outside the gap in r²SCAN.", "HSE06": 0.65, "DD-r²SCAN": 1.35, "HISS": 1.15, "r²SCAN": -0.07}, {"member": "Zn_Ga–v_Ga", "note": "It lies on site 1 of Ga's 2 kinds (4 O at a mean 1.84 Å in the crystal) and site 1 of Ga's 2 kinds (4 O at a mean 1.84 Å in the crystal). 0 is never the stable charge. Its own record has further notes. The search for starts, in HSE06 or r²SCAN, met a state well under its own lowest Zn_Ga–v_Ga(+1), at this charge or another, in which the host had rearranged further or another defect had formed. That state wasn't taken as a start.", "HSE06": 1.67, "DD-r²SCAN": 2.53, "HISS": 2.37, "r²SCAN": 0.8}]}, {"quantity": "the mean of the two charges' relaxation energies, in eV"}, {"quantity": "the classical barrier to capturing an electron, in eV, where the level is in the gap and the curves give one under 2.5", "methods_and_checks": ["DFT, in supercells of 120 to 224 sites, with the screened hybrid HSE06, r²SCAN with 1/ε∞ of exact exchange (DD-r²SCAN), the middle-range hybrid HISS and plain r²SCAN. Each has its own band edges and its own curves, along the line between the two charges' minima. A small v is a vacancy. These missed their lab check: half of 16 in HSE06 were 0.12 to 2.3 eV where the measured activation energy is under 0.09, so a high one doesn't show that the real capture is slow."], "members": [{"member": "v_Ga", "note": "It lies on site 1 of Ga's 2 kinds (4 O at a mean 1.84 Å in the crystal). 0 is never the stable charge. Its own record has further notes. HSE06's, DD-r²SCAN's, HISS's and r²SCAN's rest on an extended curve."}, {"member": "v_Ga–v_O", "note": "It lies on site 1 of Ga's 2 kinds (4 O at a mean 1.84 Å in the crystal) and site 1 of O's 3 kinds (3 Ga at a mean 1.91 Å in the crystal). +1 is never the stable charge. Its own record has further notes. HSE06's, DD-r²SCAN's, HISS's and r²SCAN's rest on an extended curve."}, {"member": "Al_Ga–v_Ga", "note": "It lies on site 1 of Ga's 2 kinds (4 O at a mean 1.84 Å in the crystal) and site 2 of Ga's 2 kinds (6 O at a mean 2.00 Å in the crystal). 0 is never the stable charge. Its own record has further notes. HSE06's, DD-r²SCAN's and r²SCAN's rest on an extended curve."}, {"member": "Ca_Ga–v_Ga", "note": "It lies on site 1 of Ga's 2 kinds (4 O at a mean 1.84 Å in the crystal) and site 2 of Ga's 2 kinds (6 O at a mean 2.00 Å in the crystal). Its own record has further notes. Its +1 is a form that was reached from a neighbouring charge, 0.71 eV (17% of the gap) under the search's, and other members may have such a form uncounted. HSE06's is 0.6 to 0.7, by whether the extension is straight or follows the carrier's eigenvalue, whose 0.6 is usually the nearer. DD-r²SCAN's and HISS's rest on an extended curve. In HSE06, DD-r²SCAN and HISS Ca_Ga–v_Ga(0) changes its electronic state on the way to the conduction band, probably as its remaining hole hops to the carrier's atom."}, {"member": "Ti_Ga–v_Ga", "note": "It lies on site 1 of Ga's 2 kinds (4 O at a mean 1.84 Å in the crystal) and site 1 of Ga's 2 kinds (4 O at a mean 1.84 Å in the crystal). Its own record has further notes. In Ti_Ga–v_Ga(+1), Ti has left its site. In Ti_Ga–v_Ga(0), Ti has left its site. HSE06's is 0.5 to 0.7, by whether the extension is straight or follows the carrier's eigenvalue, whose 0.5 is usually the nearer. DD-r²SCAN's and HISS's rest on an extended curve. In HSE06, DD-r²SCAN and HISS Ti_Ga–v_Ga(0) changes its electronic state on the way to the conduction band, probably as its remaining hole hops to the carrier's atom."}, {"member": "Zn_Ga–v_Ga", "note": "It lies on site 1 of Ga's 2 kinds (4 O at a mean 1.84 Å in the crystal) and site 1 of Ga's 2 kinds (4 O at a mean 1.84 Å in the crystal). 0 is never the stable charge. Its own record has further notes."}]}, {"quantity": "the classical barrier to capturing a hole, in eV, where the level is in the gap and the curves give one under 2.5", "methods_and_checks": ["DFT, in supercells of 120 to 224 sites, with the screened hybrid HSE06, r²SCAN with 1/ε∞ of exact exchange (DD-r²SCAN), the middle-range hybrid HISS and plain r²SCAN. Each has its own band edges and its own curves, along the line between the two charges' minima. A small v is a vacancy. These missed their lab check: half of 16 in HSE06 were 0.12 to 2.3 eV where the measured activation energy is under 0.09, so a high one doesn't show that the real capture is slow."], "members": [{"member": "v_Ga", "note": "It lies on site 1 of Ga's 2 kinds (4 O at a mean 1.84 Å in the crystal). 0 is never the stable charge. Its own record has further notes. HSE06's, DD-r²SCAN's and r²SCAN's rest on an extended curve."}, {"member": "v_Ga–v_O", "note": "It lies on site 1 of Ga's 2 kinds (4 O at a mean 1.84 Å in the crystal) and site 1 of O's 3 kinds (3 Ga at a mean 1.91 Å in the crystal). +1 is never the stable charge. Its own record has further notes. HSE06's, DD-r²SCAN's, HISS's and r²SCAN's rest on an extended curve.", "DD-r²SCAN": 0.03, "HISS": 0.0}, {"member": "Al_Ga–v_Ga", "note": "It lies on site 1 of Ga's 2 kinds (4 O at a mean 1.84 Å in the crystal) and site 2 of Ga's 2 kinds (6 O at a mean 2.00 Å in the crystal). 0 is never the stable charge. Its own record has further notes. HSE06's and DD-r²SCAN's rest on an extended curve.", "HSE06": 0.07, "r²SCAN": 0.0}, {"member": "Ca_Ga–v_Ga", "note": "It lies on site 1 of Ga's 2 kinds (4 O at a mean 1.84 Å in the crystal) and site 2 of Ga's 2 kinds (6 O at a mean 2.00 Å in the crystal). Its own record has further notes. Its +1 is a form that was reached from a neighbouring charge, 0.71 eV (17% of the gap) under the search's, and other members may have such a form uncounted. DD-r²SCAN's and r²SCAN's rest on an extended curve.", "HSE06": 0.0, "DD-r²SCAN": 0.06, "HISS": 0.02}, {"member": "Ti_Ga–v_Ga", "note": "It lies on site 1 of Ga's 2 kinds (4 O at a mean 1.84 Å in the crystal) and site 1 of Ga's 2 kinds (4 O at a mean 1.84 Å in the crystal). Its own record has further notes. In Ti_Ga–v_Ga(+1), Ti has left its site. In Ti_Ga–v_Ga(0), Ti has left its site. HSE06's rests on an extended curve.", "HSE06": 0.07, "DD-r²SCAN": 0.0, "HISS": 0.02}, {"member": "Zn_Ga–v_Ga", "note": "It lies on site 1 of Ga's 2 kinds (4 O at a mean 1.84 Å in the crystal) and site 1 of Ga's 2 kinds (4 O at a mean 1.84 Å in the crystal). 0 is never the stable charge. Its own record has further notes. HSE06's, DD-r²SCAN's and r²SCAN's rest on an extended curve."}]}]}